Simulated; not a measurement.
{"formula": "CHF2KO4S2", "space_group": "P2_1/c", "property": "Bader charges", "method": {"name": "r²SCAN+rVV10, with Bader's analysis of the density", "program": "our DFT code", "known_error": "In our tests on over 100 crystals, our DFT code's and VASP's mean charges of an element differed by 0.01 e in the median, and by about 0.3 e at most, in perchlorates, where our DFT code's match a calculation with all the electrons."}, "notes": ["A Bader charge is not an oxidation state: in a salt it's usually smaller, and in an alloy it also counts how the atoms share the space.", "Our own script averages the atoms' charges, and gives any maximum of the density on a bond between two like atoms of a non-metal or metalloid to those atoms.", "The remaining notes are on the crystal's structure and ground state.", "The gap in r²SCAN+rVV10 is typically 20 to 30% too narrow, by our tests."], "caution": "The crystal's structure or ground state is in some doubt; see the notes after the results.", "values": {"mean_charges_e": {"K": 0.91, "H": 0.18, "C": -0.53, "S": 3.21, "O": -1.38, "F": -0.72}, "mean_basin_volumes_Å3": {"K": 19.3, "H": 4.9, "C": 13.3, "S": 5.7, "O": 17.4, "F": 15.1}}, "structure": {"cell": {"a": 5.441, "b": 14.097, "c": 7.778, "beta": 95.03}, "sites": [["K", "4e", 0.2361, 0.2037, 0.356], ["H", "4e", 0.4331, 0.0989, 0.7619], ["C", "4e", 0.377, 0.6204, 0.7079], ["S", "4e", 0.1921, 0.5992, 0.8607], ["S", "4e", 0.2866, 0.6292, 0.4994], ["O", "4e", 0.0539, 0.1355, 0.6747], ["O", "4e", 0.0467, 0.6705, 0.4631], ["O", "4e", 0.3188, 0.6145, 0.028], ["O", "4e", 0.4901, 0.664, 0.4119], ["F", "4e", 0.1467, 0.0143, 0.3587], ["F", "4e", 0.2476, 0.5238, 0.4264]], "relaxed_in": "r²SCAN+rVV10", "starting_structure": "a measured one from the Crystallography Open Database"}, "ground_state": {"method": "r²SCAN+rVV10", "program": "our DFT code", "energy_above_hull_meV_per_atom": 287, "magnetic_order": "none"}, "notes_on_the_results": {"notes": ["The remaining notes are on the crystal's structure and ground state.", "Its volume ends 6% smaller than in the measured structure from which it began."]}, "run_times": {"this_property": ["Our DFT code, r²SCAN+rVV10 single point with Bader charges (44 atoms, 72 k-points): 36 s on 16 vCPUs (AMD EPYC)."]}}